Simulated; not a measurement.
{"formula": "CsCdCl3", "space_group": "Pm-3m", "property": "Seebeck coefficient against doping and temperature", "of": {"carriers": "holes"}, "method": {"name": "Boltzmann equation at a constant relaxation time, on HSE06's bands with spin–orbit coupling, as our own script fitted them to its levels and r²SCAN's", "program": "The DFT code and BoltzTraP2 26.3.1", "known_error": "In our only tests with gaps over 1 eV in r²SCAN, on three oxides and TiCoSb, whose gaps reach 2.2 eV, it fell short of all 14 measured coefficients, typically by a third."}, "notes": ["BoltzTraP2 interpolated the bands from 134 k-points that symmetry leaves distinct, and misses further points near the edges by about 1 meV.", "Each mass is that of one parabolic band with as many holes and the same conductivity or Seebeck coefficient.", "While one sign of carrier conducts, the coefficient depends on how the relaxation time changes with energy, and not on its length. The second set of values has scattering in proportion to the density of states, which in doped crystals missed measurements by more, nearly always falling short, and sometimes had the wrong sign.", "The highest power factor is sought among the dopings of 10¹⁷ to 10²¹ per cm³ that give the coefficient the carriers' own sign, and leave the Fermi level within 0.5 eV of the gap.", "Doping only moves the Fermi level in the static crystal's bands, which is crude at 10²¹ per cm³. Phonon drag and polarons are left out, and whether the crystal can be so doped or so heated isn't calculated.", "The remaining notes are on the crystal's structure and ground state.", "The gap of a halide in r²SCAN+rVV10 is typically 25 to 35% too narrow, by our tests."], "values": {"net_doping_per_cm3": [1e+18, 1e+19, 1e+20, 1e+21], "seebeck_coefficient_microvolt_per_K": {"300 K": [652, 453, 255, 70], "600 K": [710, 512, 313, 119], "900 K": [748, 550, 351, 158]}, "seebeck_coefficient_with_scattering_by_density_of_states_microvolt_per_K": {"300 K": [640, 442, 246, 63], "600 K": [697, 498, 300, 101], "900 K": [724, 526, 327, 126]}, "conductivity_over_relaxation_time_1e18_per_ohm_m_s": {"300 K": [0.036, 0.36, 3.5, 32], "600 K": [0.032, 0.32, 3.2, 29], "900 K": [0.029, 0.29, 2.8, 26]}, "fermi_level_below_the_valence_band_top_eV": {"300 K": [-0.14, -0.08, -0.02, 0.09], "600 K": [-0.32, -0.2, -0.08, 0.08], "900 K": [-0.53, -0.35, -0.16, 0.05]}, "conductivity_mass_in_electron_masses": {"300 K": [0.79, 0.79, 0.79, 0.88], "600 K": [0.87, 0.87, 0.88, 0.96], "900 K": [0.98, 0.98, 0.99, 1.1]}, "seebeck_mass_in_electron_masses": {"300 K": [3.4, 3.4, 3.3, 2.4], "600 K": [2.7, 2.7, 2.6, 2.2], "900 K": [2.4, 2.4, 2.4, 2.2]}, "highest_power_factor_over_relaxation_time_1e10_W_per_m_K2_s": {"300 K": 28, "600 K": 48, "900 K": 65}, "doping_at_that_power_factor_per_cm3": {"300 K": 3e+20, "600 K": 5e+20, "900 K": 8e+20}, "seebeck_coefficient_at_that_power_factor_microvolt_per_K": {"300 K": 174, "600 K": 179, "900 K": 176}, "gap_of_these_bands_eV": 3.18}, "structure": {"cell": {"a": 5.218}, "sites": [["Cs", "1a", 0, 0, 0], ["Cd", "1b", 0.5, 0.5, 0.5], ["Cl", "3c", 0, 0.5, 0.5]], "relaxed_in": "r²SCAN+rVV10", "starting_structure": "a calculated one from the Materials Project"}, "ground_state": {"method": "r²SCAN+rVV10", "program": "dft", "energy_above_hull_meV_per_atom": 0, "magnetic_order": "none"}, "notes_on_the_results": {"notes": ["The bands are r²SCAN's, corrected by a fit to HSE06's own levels at 54 k-points. Near the edges the fit misses a point that is left out of it by about 2 meV, on average.", "The bands have a gap of 3.18 eV, against a gap of 2.52 eV in r²SCAN with spin–orbit coupling.", "Within 0.3 eV of their top, the valence bands have maxima at R (one valley, shared by 2 bands). Valleys with a barrier of under 15 meV between them count as one."]}, "run_times": {"this_property": ["r²SCAN single point, 2 runs (5 atoms): 4 s (54 k-points) and 5 s (256 k-points) on 4 vCPUs (AMD EPYC).", "r²SCAN single point with band energies, 2 runs (5 atoms, 54 k-points): 5 s (bands at 36 k-points) and 5 s (bands at 10 k-points) on 4 vCPUs (AMD EPYC).", "r²SCAN+SOC single point with band energies, 2 runs (5 atoms, 54 k-points): 7 s (bands at 6 k-points) and 10 s (bands at 19 k-points) on 4 vCPUs (AMD EPYC).", "r²SCAN+SOC single point with band energies, 2 runs (5 atoms, 54 k-points): 8 s (bands at 74 k-points) and 11 s (bands at 85 k-points) on 16 vCPUs (AMD EPYC).", "Gaussian-process model of a hybrid's correction to the bands, 3 runs: 1 to 2 s each on 4 vCPUs, summing to 4 s.", "HSE06+SOC single point with band energies, 2 runs (5 atoms, 32 k-points, light settings): 30 s (bands at 20 k-points) and 38 s (bands at 28 k-points) on 16 vCPUs (AMD EPYC).", "BoltzTraP2, band interpolation and Boltzmann transport (5 atoms, 7 bands, 134 irreducible k-points): 5 s on 4 vCPUs (AMD EPYC).", "BoltzTraP2, band interpolation and search for valleys (5 atoms, 7 bands, 134 irreducible k-points): 3 s on 4 vCPUs (AMD EPYC).", "Together these used 26 vCPU-minutes."]}}